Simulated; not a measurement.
{"formula": "Sc5PTe5", "space_group": "C2/m", "property": "band gap", "method": {"name": "HSE06, without phonons or spin–orbit coupling, but for the values that name the coupling", "program": "dft", "known_error": "In our tests HSE06 closed several narrow gaps, of up to 0.3 eV, and an optical one of 0.75 eV. A zero can also be false where the real crystal has a lower symmetry."}, "notes": ["The calculation keeps the crystal's symmetry, so it could miss a gap that needs orbitals or charges to order, or atoms to pair."], "values": {"band_gap_eV": 0.0, "band_gap_with_spin_orbit_eV": 0.0}, "structure": {"cell": {"a": 12.814, "b": 5.752, "c": 8.087, "beta": 108.7}, "sites": [["Sc", "2a", 0, 0, 0], ["Sc", "4i", 0.3466, 0, 0.1541], ["Sc", "4i", 0.3499, 0, 0.693], ["P", "2b", 0, 0.5, 0], ["Te", "2d", 0, 0.5, 0.5], ["Te", "4i", 0.1639, 0, 0.8237], ["Te", "4i", 0.1729, 0, 0.3354]], "relaxed_in": "r²SCAN+rVV10", "starting_structure": "a calculated one from the Alexandria database"}, "ground_state": {"method": "r²SCAN+rVV10", "program": "dft", "energy_above_hull_meV_per_atom": 57, "band_gap_eV": 0.0, "band_gap_with_spin_orbit_eV": 0.0, "magnetic_order": "none"}, "notes_on_the_results": {"notes": ["When HSE06 is made self-consistent with spin–orbit coupling, there is still no gap."]}, "run_times": {"this_property": ["HSE06 single point with band energies (11 atoms, 60 k-points, bands at 9 k-points): 34 s on 16 vCPUs (AMD EPYC).", "r²SCAN+SOC single point with band energies (11 atoms, 108 k-points, with a search for the band edges over many further k-points): 51 s on 16 vCPUs (AMD EPYC).", "HSE06+SOC single point with band energies (11 atoms, 60 k-points, bands at 3 k-points): 2.8 min on 32 vCPUs (AMD EPYC).", "r²SCAN single point (11 atoms, 36 k-points): 10 s on 4 vCPUs (AMD EPYC).", "r²SCAN single point (11 atoms, 288 k-points): 13 s on 16 vCPUs (AMD EPYC).", "r²SCAN single point with band energies (11 atoms, 200 k-points, bands at 239 k-points): 22 s on 16 vCPUs (AMD EPYC).", "Together these used 2.0 vCPU-hours."]}}